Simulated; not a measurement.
{"formula": "Li3PmTb2Se6", "space_group": "C2/m", "property": "effective masses", "method": {"name": "r²SCAN without spin–orbit coupling or phonons, as the bare bands' conductivity masses, averaged over each edge's carriers at 300 K", "program": "Our DFT code and BoltzTraP2 26.3.1", "known_error": "We have no test with 4f electrons in the core, and in our tests against HSE06 with spin–orbit coupling, r²SCAN's mean masses were 8% off for the electrons of 12 semiconductors and 13% off for the holes of nine, which were mostly too light."}, "notes": ["A carrier's mass is the harmonic mean over directions.", "The distance to the next band is the least at one k-point, among the states within 0.1 eV of the edge.", "Real 4f levels, which are left out, can lie within the gap, and then take the place of a band edge.", "Coordinates of k are in the reciprocal axes of the conventional cell.", "The remaining notes are on the crystal's structure and ground state.", "Pm and Tb are calculated as trivalent, with their 4f electrons held in the core, so those moments and levels are left out. Their PAW files are pslibrary's, regenerated with an added f projector that was set by agreement with VASP.", "The gap in r²SCAN is typically 20 to 30% too narrow, by our tests."], "structure": {"cell": {"a": 7.113, "b": 12.322, "c": 6.923, "beta": 110.01}, "sites": [["Li", "2a", 0, 0, 0], ["Li", "4g", 0, 0.3316, 0], ["Pm", "2d", 0, 0.5, 0.5], ["Tb", "4h", 0, 0.1665, 0.5], ["Se", "4i", 0.2456, 0, 0.7543], ["Se", "8j", 0.2461, 0.1696, 0.2467]], "relaxed_in": "r²SCAN", "starting_structure": "a calculated one from the Alexandria database"}, "values": {"electron_mass_mₑ": 0.44, "electron_masses_by_direction_mₑ": {"along b": 0.41, "along a": 0.41, "normal to the ab plane": 0.52}, "electron_density_of_states_mass_mₑ": 1.1, "effective_density_of_conduction_states_at_300_K_per_cm3": 3.1e+19, "conduction_bottom_at": "zone-boundary point k = (0, 1, 0)", "distance_to_the_next_conduction_band_eV": 0.54, "hole_mass_mₑ": 0.76, "hole_masses_by_direction_mₑ": {"normal to the ab plane": 0.34, "along b": 1.9, "along a": 1.9}, "hole_density_of_states_mass_mₑ": 1.9, "effective_density_of_valence_states_at_300_K_per_cm3": 6.6e+19, "valence_top_at": "Γ", "distance_to_the_next_valence_band_eV": 0.08}, "ground_state": {"method": "r²SCAN", "program": "our DFT code", "energy_above_hull_meV_per_atom": 1, "magnetic_order_without_4f_moments": "none"}, "run_times": {"this_property": ["Our DFT code, r²SCAN single point with band energies, 6 runs (12 atoms, 36 k-points): from 10 s (bands at 64 k-points) to 38 s (bands at 296 k-points) on 16 vCPUs (Intel Xeon), summing to 2.3 min.", "Our DFT code, r²SCAN single point with band energies (12 atoms, 36 k-points, bands at 1 k-point): 15 s on 4 vCPUs (Intel Xeon).", "BoltzTraP2, band interpolation and Boltzmann transport (12 atoms, 5 bands, 714 irreducible k-points): 37 s on 4 vCPUs (AMD EPYC).", "Together these used 41 vCPU-minutes."]}}